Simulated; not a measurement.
{"formula": "ScGa", "space_group": "Pm-3m", "property": "Bader charges", "method": {"name": "r²SCAN, with Bader's analysis of the density", "program": "our DFT code", "known_error": "In our tests on over 100 crystals, our DFT code's and VASP's mean charges of an element differed by 0.01 e in the median, and by about 0.3 e at most, in perchlorates, where our DFT code's match a calculation with all the electrons."}, "notes": ["A Bader charge is not an oxidation state: in a salt it's usually smaller, and in an alloy it also counts how the atoms share the space.", "Our own script averages the atoms' charges, and gives any maximum of the density on a bond between two like atoms of a non-metal or metalloid to those atoms.", "Electrons between the atoms, as in an electride, count as an atom's unless the density has a maximum there."], "structure": {"cell": {"a": 3.339}, "sites": [["Sc", "1a", 0, 0, 0], ["Ga", "1b", 0.5, 0.5, 0.5]], "relaxed_in": "r²SCAN", "starting_structure": "a guess, made by putting other elements into another crystal's structure, and relaxing or resizing it with learned potentials"}, "values": {"mean_charges_e": {"Sc": 1.36, "Ga": -1.36}, "mean_basin_volumes_Å3": {"Sc": 12.3, "Ga": 25.0}}, "ground_state": {"method": "r²SCAN", "program": "our DFT code", "energy_above_hull_meV_per_atom": 52, "magnetic_order": "none"}, "notes_on_the_results": {"notes": ["The remaining notes are on the crystal's structure and ground state.", "The crystal lies 52 meV per atom above another structure of this formula, a measured one (COD 2310243) in space group Cmcm."]}, "run_times": {"this_property": ["Our DFT code, r²SCAN single point with Bader charges (2 atoms, 5,488 k-points): 13 s on 4 vCPUs (Intel Xeon)."]}}